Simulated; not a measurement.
{"formula": "ScPt2Sn", "space_group": "Fm-3m", "property": "thermal expansion", "method": {"name": "harmonic phonons by finite displacements in r²SCAN", "program": "Our DFT code for the forces and phonopy 4.13 for the interpolation, with our own scripts for the force constants and sums", "known_error": "In our tests of r²SCAN, 11 of 136 crystals with a measured structure had an imaginary mode, and in 7 crystals whose lowest mode was at 20i to 73i cm⁻¹, VASP's lay within 9 cm⁻¹ of it."}, "notes": ["The electrons are smeared by 0.15 eV, which weakens any anomaly that comes from the Fermi surface.", "In a metal an imaginary mode can depend on the functional: in our test on a compound without moments, one of about 70i cm⁻¹ in r²SCAN was a real 75 in PBEsol.", "The k-points can move a metal's low modes far: in our tests a denser mesh raised one by half in one metal, and made a large imaginary one real in another.", "The values leave out spin–orbit coupling.", "The remaining notes are on the crystal's structure and ground state.", "A real form can lie above another if it is made at high pressure or temperature. DFT can also misrank two forms, as r²SCAN puts rutile above anatase, and hcp Co above bcc."], "caution": "Some of these results are doubtful; see the notes after them.", "structure": {"cell": {"a": 6.569}, "sites": [["Sc", "4a", 0, 0, 0], ["Pt", "8c", 0.25, 0.25, 0.25], ["Sn", "4b", 0.5, 0.5, 0.5]], "relaxed_in": "r²SCAN", "starting_structure": "a measured one from the Crystallography Open Database"}, "values": {"mean_linear_expansion_at_300_K_1e-6_per_K": null}, "ground_state": {"method": "r²SCAN", "program": "our DFT code", "energy_above_hull_meV_per_atom": 97, "magnetic_order": "none"}, "notes_on_the_results": {"notes": ["No expansion was calculated, since the quasi-harmonic approximation needs every phonon to be real.", "The imaginary modes weren't calculated again with more k-points, although too few can make one where the bands are steep.", "There are imaginary modes at 3 of the 6 wavevectors that were calculated. The lowest calculated mode is 46i cm⁻¹ at X. It has 100% of its kinetic energy on Pt, and moves the atoms mostly along the wavevector. Pt moves furthest. So the crystal, as calculated, would distort at 0 K, unless zero-point motion prevents it. Heat can make such a structure stable, which harmonic phonons can't show.", "The remaining notes are on the crystal's structure and ground state.", "Another structure of this formula, one built by analogy with a form of YPt₂Sn, in space group P6_3/mmc, lies 81 meV per atom below the crystal."]}, "run_times": {"this_property": ["Our DFT code, r²SCAN single point (4 atoms, 3,456 k-points): 7 s on 4 vCPUs (AMD EPYC).", "Our DFT code, r²SCAN single point, 11 runs: from 26 s (4 atoms, 3,456 k-points) to 5.3 min (16 atoms, 864 k-points) on 16 vCPUs, summing to 16 min.", "phonopy, phonon spectrum and thermal properties from given force constants (4 atoms): 2 s on 4 vCPUs (AMD EPYC).", "phonopy, phonon density of states from given force constants (4 atoms): 2 s on 4 vCPUs (AMD EPYC).", "Together these used 4.3 vCPU-hours."]}}